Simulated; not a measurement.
{"formula": "NaBa3Si23", "space_group": "Pm-3n", "property": "electric field gradients and quadrupole couplings", "method": {"name": "r²SCAN", "program": "dft", "known_error": "In our tests on 74 crystals, 83 quadrupole couplings of various elements lay typically 10% from the measured ones, and within 25% four times in five, though small ones can be far off."}, "caution": "Some of these results are doubtful; see the notes after them.", "structure": {"cell": {"a": 10.286}, "sites": [["Na", "2a", 0, 0, 0], ["Ba", "6c", 0.25, 0, 0.5], ["Si", "6d", 0.25, 0.5, 0], ["Si", "16i", 0.1841, 0.1841, 0.1841], ["Si", "24k", 0, 0.1209, 0.3043]], "relaxed_in": "r²SCAN", "starting_structure": "a measured one from the Crystallography Open Database"}, "values": {"sites": null}, "ground_state": {"method": "r²SCAN", "program": "dft", "energy_above_hull_meV_per_atom": 32, "magnetic_order": "none"}, "notes_on_the_results": {"notes": ["The gradients are for atoms at rest. Vzz is the tensor's principal value of largest size, in 10²¹ V/m², and η its asymmetry. C_Q is the size of eQVzz/h, for ¹³⁷Ba, which has spin 3/2 and Q = +236 mb (Stone, IAEA, INDC(NDS)-0833, 2021). A site's number counts its element's sites in the structure's order. None is given as a value, since a gradient at Ba didn't settle.", "The gradient at Ba didn't settle, since its Vzz of about −0.04 changes by 0.05 on a coarser mesh of k-points.", "Vzz at other sites: Na 0 by symmetry, Si1 +0.35, Si2 −0.50, Si3 +1.48.", "At another element's site that isn't called unsure, a coarser mesh of k-points may change the gradient by up to a quarter, or by 0.04 × 10²¹ V/m² where it is small."]}, "run_times": {"this_property": ["r²SCAN single point with electric field gradients, 2 runs (54 atoms): 13 s (54 k-points) and 15 s (5×5×5 k-mesh) on 16 vCPUs (AMD EPYC)."]}}